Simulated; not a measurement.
{"formula": "Y6Ge2SbSe3", "space_group": "C2/m", "property": "relaxed structure and formation energy", "method": {"name": "r²SCAN+rVV10", "program": "dft"}, "notes": ["A learned potential took the relaxation's first steps, and DFT finished it. No distortion of lower symmetry was looked for, except any that an order of spins or orbitals brings, so the crystal may be unstable against one.", "The values with spin–orbit coupling rest on a further run, with no atom moved. All the others leave it out.", "The hull is built from a list of measured and predicted phases of these elements, in the same method. Most of those were relaxed by a learned potential and then loosely by DFT, which in a few left the potential's cell as it was.", "In our tests the cohesive energies of 22 transition metals missed by 0.4 eV per atom on average, and a compound carries its elements' errors in proportion.", "The states at the Fermi level are averaged over about 0.1 eV.", "A label such as Y1 counts that element's sites, in the structure's order.", "The formation energy is relative to hcp Y (ferromagnetic in r²SCAN+rVV10, unlike the real metal; the moments lower that metal by about 40 meV per Y atom), diamond Ge, rhombohedral Sb and trigonal Se.", "Our list of phases has no other structure of this formula, so none was compared."], "structure": {"cell": {"a": 18.12, "b": 4.155, "c": 8.333, "beta": 103.06}, "sites": [["Y", "4i", 0.1702, 0, 0.0992], ["Y", "4i", 0.1708, 0, 0.5759], ["Y", "4i", 0.4942, 0, 0.7406], ["Ge", "4i", 0.333, 0, 0.6656], ["Sb", "2a", 0, 0, 0], ["Se", "2c", 0, 0, 0.5], ["Se", "4i", 0.3354, 0, 0.1664]], "relaxed_in": "r²SCAN+rVV10", "before_relaxation": {"source": "a calculated one from the Alexandria database", "space_group": "C2/m", "cell": {"a": 18.203, "b": 4.181, "c": 8.382, "beta": 102.96}, "sites": [["Y", "4i", 0.1704, 0, 0.0991], ["Y", "4i", 0.1705, 0, 0.5765], ["Y", "4i", 0.4944, 0, 0.7401], ["Ge", "4i", 0.3329, 0, 0.6652], ["Sb", "2a", 0, 0, 0], ["Se", "2c", 0, 0, 0.5], ["Se", "4i", 0.3354, 0, 0.1661]]}}, "values": {"formation_energy_eV_per_atom": -1.688, "energy_above_hull_meV_per_atom": 22, "cohesive_energy_eV_per_atom": 5.44, "band_gap_eV": 0.0, "states_at_fermi_level_per_eV_per_atom": 0.18, "unenhanced_sommerfeld_coefficient_mJ_per_K2_per_mol_of_atoms": 0.42, "density_g_per_cm3": 5.64, "volume_Å3_per_atom": 25.47, "magnetic_order": "none", "formation_energy_with_spin_orbit_eV_per_atom": -1.688, "band_gap_with_spin_orbit_eV": 0.0, "states_at_fermi_level_with_spin_orbit_per_eV_per_atom": 0.18, "dimensions_of_bonding": 3, "is_polar": false, "nearest_neighbours_Å": {"Y–Ge": 2.84, "Y–Se": 2.91, "Y–Sb": 2.98}, "neighbours": {"Y1": "2 Ge at 2.87 Å, 3 Se (1 at 2.92 and 2 at 3.02 Å) and 1 Sb at 3.01 Å", "Y2": "3 Ge (1 at 2.86 and 2 at 2.88 Å) and 3 Se (2 at 3.01 and 1 at 3.02 Å)", "Y3": "1 Ge at 2.84 Å, 3 Se (2 at 2.91 and 1 at 3.01 Å) and 2 Sb at 2.98 Å", "Ge": "6 Y at 2.84 to 2.88 Å [octahedron]", "Sb": "6 Y (4 at 2.98 and 2 at 3.01 Å) [octahedron, angles 86 to 94°]", "Se1": "6 Y (4 at 2.91 and 2 at 3.02 Å) [SeY₆ octahedron]", "Se2": "6 Y (1 at 2.92, 3 at 3.01 and 2 at 3.02 Å) [SeY₆ octahedron, angles 86 to 93°]"}, "shortest_distances_of_other_pairs_Å": {"Y–Y": 3.97}, "lowest_mixture_of_other_formulas": [{"formula": "Y3GeSe2", "space_group": "Immm", "share_of_atoms": 0.5, "formation_energy_eV_per_atom": -1.843, "structure_is_from": "OQMD"}, {"formula": "Y2GeSe", "space_group": "I4_1/amd", "share_of_atoms": 0.333, "formation_energy_eV_per_atom": -1.663, "structure_is_by_analogy": true}, {"formula": "YSb", "space_group": "Fm-3m", "share_of_atoms": 0.167, "formation_energy_eV_per_atom": -1.405, "structure_is_from": "the Materials Project"}], "energy_above_that_mixture_meV_per_atom": 22}, "notes_on_the_results": {"notes": ["Through its 3 Se, each Y shares edges with 3 Y, and corners with 9 Y (Y–Se–Y 86 to 180°). That count leaves out Ge and Sb.", "No lower state came from starting with parallel spins."], "on_the_method": {"known_error": "On compounds with a large volume per atom in our tests, it missed measured formation enthalpies by 0.06 eV per atom and volumes by 1.7% on average. Its competing phases and elements may have used any of our builds. Put on one zero, their energies agreed within 0.13 meV per atom in nine of ten, but about one magnetic run in fifty ended in another state."}}, "run_times": {"relaxation_and_ground_state": ["The learned potential PET-MAD, first guess at the structure, which DFT may not use (12 atoms): 11 s on 4 vCPUs (Intel Xeon).", "r²SCAN+rVV10 single point (12 atoms, 36 k-points, spin-polarised): 21 s on 4 vCPUs (AMD EPYC).", "r²SCAN+rVV10 single point, 4 runs (12 atoms): from 8 s (120 k-points, light settings) to 14 s (288 k-points) on 16 vCPUs (AMD EPYC), summing to 42 s.", "r²SCAN+rVV10 relaxation (12 atoms, 144 k-points, 5 steps): 16 s on 16 vCPUs (AMD EPYC).", "r²SCAN+rVV10 single point with band energies (12 atoms, 160 k-points, bands at 225 k-points): 39 s on 16 vCPUs (Intel Xeon).", "r²SCAN+rVV10 single point with density of states (12 atoms, 80 k-points, 640-point k-mesh for the density of states): 20 s on 16 vCPUs (AMD EPYC).", "r²SCAN+rVV10+SOC single point with density of states (12 atoms, 80 k-points, 640-point k-mesh for the density of states): 62 s on 16 vCPUs (AMD EPYC).", "Together these used 50 vCPU-minutes."]}}